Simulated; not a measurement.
{"formula": "CuC4N10H10Br2", "space_group": "P-1", "property": "band gap", "method": {"name": "HSE06, without phonons or spin–orbit coupling", "program": "dft", "known_error": "In our tests on 44 magnetic insulators of 3d metals, HSE06 missed the measured gap, mostly an edge of absorption, by 0.7 eV on average, and was usually too wide."}, "notes": ["The least direct gap is taken within one spin.", "Excitations within a partly filled d shell can absorb light far below this gap.", "Coordinates of k are in the reciprocal axes of the conventional cell.", "The remaining notes are on the crystal's structure and ground state.", "r²SCAN binds monovalent Cu in halides too weakly against divalent Cu and the metal, by 0.3 to 0.5 eV for each Cu atom in our tests against measurement. So it makes the real CuCl, CuBr and CuI unstable, and halides with less Cu too stable.", "r²SCAN+rVV10 can choose the wrong magnetic order, or give one to a crystal that really has none."], "caution": "The crystal's structure or ground state is in some doubt; see the notes after the results.", "structure": {"cell": {"a": 5.136, "b": 6.376, "c": 9.022, "alpha": 99.41, "beta": 102.87, "gamma": 90.81}, "sites": [["Cu", "1a", 0, 0, 0], ["C", "2i", 0.3174, 0.7432, 0.53], ["C", "2i", 0.4702, 0.7917, 0.1806], ["N", "2i", 0.1582, 0.8883, 0.299], ["N", "2i", 0.2355, 0.8898, 0.1686], ["N", "2i", 0.3438, 0.7942, 0.3831], ["N", "2i", 0.3868, 0.2327, 0.9308], ["N", "2i", 0.4562, 0.2695, 0.6823], ["H", "2i", 0.2378, 0.5793, 0.5122], ["H", "2i", 0.18, 0.8513, 0.5742], ["H", "2i", 0.2525, 0.3484, 0.918], ["H", "2i", 0.5144, 0.7587, 0.6081], ["H", "2i", 0.4928, 0.7444, 0.9611], ["Br", "2i", 0.0124, 0.6622, 0.8225]], "relaxed_in": "r²SCAN+rVV10", "starting_structure": "a measured one from the Crystallography Open Database"}, "values": {"band_gap_eV": 3.01, "gap_type": "between opposite spins", "valence_top_at": "zone-boundary point k = (0, 0, 0.5)", "conduction_bottom_at": "zone-boundary point k = (0, 0.5, 0)", "least_direct_gap_eV": 3.11, "least_direct_gap_at": "zone-boundary point k = (0.5, 0, 0)", "sizes_of_the_largest_moments_within_atomic_spheres_μB": {"Cu": 0.65}}, "ground_state": {"method": "r²SCAN+rVV10", "program": "dft", "energy_above_hull_meV_per_atom": 252, "band_gap_eV": 1.34, "magnetic_order": "ferromagnetic", "kind_of_order_is_decided_in_this_method": false}, "notes_on_the_results": {"notes": ["The valence top is in the majority spin, and the conduction bottom in the other.", "The remaining notes are on the crystal's structure and ground state.", "The magnetic order is undecided, since the lowest states are too close to rank with confidence.", "The gap depends on the order: in r²SCAN+rVV10 and on the same k-points, another state, with opposed spins and no net moment, has a gap that is 0.08 eV wider."]}, "run_times": {"this_property": ["HSE06 single point with band energies (27 atoms, 24 k-points, bands at 6 k-points, spin-polarised): 37 s on 16 vCPUs (AMD EPYC)."]}}